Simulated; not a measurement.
{"formula": "Ca2In3Sn3", "space_group": "Pmmm", "property": "optical response and colour of a metal", "method": {"name": "r²SCAN", "program": "dft", "known_error": "In our tests on 21 metals, its reflectance near 633 nm missed the measured one by 4 percentage points in the median, but by 19 to 28 in copper, TiN and AuAl₂, and in an earlier test by 38 in VN."}, "notes": ["The spectrum is that of independent particles, without local fields or spin–orbit coupling. The free electrons' damping isn't calculated, but taken as 0.1 eV. The transitions between bands are smeared by 0.1 eV, and their lifetimes, which would smooth peaks and dips, are left out.", "A reflectance is a flat surface's at normal incidence, and the colour is that of its mirror reflection in daylight. They and ε are means over polarisations. The film is free-standing and has that mean ε, and the sunlight is AM1.5G. The sphere is far smaller than the wavelength, and a value for a range is a mean over photon energy.", "The lowest plasmon is taken as the first energy at which ε₁ rises through zero with an ε₂ under 2, or under 5 if that zero is sharp. The strongest peak of energy loss can lie far higher. Over 8 eV ε₁ often grazes zero, so the plasmon can be many eV wide, and another zero could have counted. Its energy hasn't been tested against measurement.", "The remaining notes are on the crystal's structure and ground state.", "r²SCAN puts grey tin, the reference for Sn, about 0.1 eV per atom too far below white tin, the metal (against the real difference in Mehl et al., arXiv:2010.07168). So a metal's formation energy can be about 0.1 eV too high for each Sn atom, as our fit to measured intermetallics also finds, with a wide scatter. That changes its energy above the hull only where elemental Sn is a competing phase."], "values": {"unscreened_plasma_energy_of_free_electrons_eV": 7.01, "least_unscreened_plasma_energy_over_polarisations_eV": 6.6, "polarisation_of_plasmon_and_onset": "along b", "lowest_plasmon_eV": 12.02, "interband_onset_eV": null, "reflectance_percent": {"450 nm": 77, "550 nm": 78, "633 nm": 80, "650 nm": 80}, "permittivity_at_633_nm": {"ε1": -23, "ε2": 17}, "interband_ε2": {"0.5 eV": 98, "0.75 eV": 54, "1 eV": 39, "1.25 eV": 33, "1.5 eV": 26, "2 eV": 16, "3 eV": 6.6, "5 eV": 5.0}, "plasmonic_quality_−ε1/ε2_at_633_nm": 1.4, "colour_CIELAB": {"L*": 91, "a*": 1, "b*": 1, "C*": 1}, "sunlight_absorbed_by_an_opaque_piece_percent": 19, "daylight_through_a_10_nm_film_percent": 22, "width_of_hyperbolic_range_eV": 0.0, "absorption_of_a_small_sphere_in_water_um2_per_um3": {"400 to 700 nm": 11, "700 to 1350 nm": 2.2}, "mean_interband_ε2_from_800_to_2500_nm": 45}, "structure": {"cell": {"a": 4.658, "b": 4.872, "c": 9.24}, "sites": [["Ca", "2q", 0, 0, 0.2513], ["In", "1e", 0, 0.5, 0], ["In", "2t", 0.5, 0.5, 0.2473], ["Sn", "1b", 0.5, 0, 0], ["Sn", "1d", 0.5, 0, 0.5], ["Sn", "1g", 0, 0.5, 0.5]], "relaxed_in": "r²SCAN", "starting_structure": "a calculated one, made by putting other elements into a structure from the Materials Project or the Crystallography Open Database and relaxing it with the learned potential PET-OMat"}, "ground_state": {"method": "r²SCAN", "program": "dft", "energy_above_hull_meV_per_atom": 42, "magnetic_order": "none"}, "notes_on_the_results": {"notes": ["The DFT code found the electrons' ground state again for the spectrum, with its own PAW datasets, at the structure that an earlier build had relaxed. The spectrum's ε₁ includes, at each photon energy, the part from the empty bands above those that are summed, and from the atoms' cores where their datasets allow that.", "The free electrons' plasma energy is 7.01 eV (7.0 along a, 7.4 along b and 6.6 along c). The plasmon is given for light polarised along b, where the crystal conducts best. With the transitions between bands, the lowest plasmon lies at 12.02 eV, where that polarisation's ε₁ rises through zero and ε₂, with the free electrons' part, is 0.19.", "For light polarised along b, the ε₂ of the transitions between bands is already over 1 at 0.3 eV, the lowest energy that is looked at, so no onset is given. A clear window, in which it stays under 1 just above the plasmon, is looked for only where the plasmon lies under 5 eV.", "At 633 nm, depending on the polarisation, it reflects 78% along a, 84% along b and 78% along c, a contrast of 6 points.", "The absorption of a small sphere of it in water has no strong, clear peak between 0.5 and 5 eV, but rises to 106 μm² per μm³ by 5 eV. The sphere's plasmon needs ε₁ near −3.5 and a small ε₂."]}, "run_times": {"this_property": ["r²SCAN single point with independent-particle optics (8 atoms, 294 k-points, 69 empty bands, k·p interpolation between 147 of the k-points): 95 s on 16 vCPUs (Intel Xeon)."]}}